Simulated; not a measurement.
{"fragment": "PF3", "formula": "PF3", "face": "CoSi(100)", "about": "Part of a network of reactions for the thermal atomic layer deposition of CoSi on itself. The slab was cut from the crystal at rev-vdW-DF2's lattice (a = 4.419 Å), and is 7.5 Å thick, with its lowest 50% of atoms held and Co and Si outermost. In rev-vdW-DF2 it had the lowest surface energy, by only 1 to 3%, of 29 endings of 6 low-index faces that aren't polar, each in its smallest cell, at chemical potentials midway between those of the film's equilibria with its two neighbouring solids. In rev-vdW-DF2's tests of this slab with Cl, CO and an adatom, a finer k-mesh than the energies' moved an energy of adsorption by up to 0.008 eV (0.5%), a wider cell (where the site was the same) by 0.005 eV (0.3%), and more held layers by 0.01 eV (0.7%), where the percentages are of those energies' mean size. The clean slab has no moment in rev-vdW-DF2, but r²SCAN+rVV10 has a magnetic state that is 20 meV an atom lower, which isn't used.", "method": "Plane-wave PAW DFT. rev-vdW-DF2 made the structures and vibrations, from starts that learned potentials proposed, and r²SCAN+rVV10, optB88-vdW and RPBE are single points on those structures. optB88-vdW is close kin to rev-vdW-DF2, so their agreement shows little, and RPBE has no dispersion, so it binds large fragments too weakly. A star marks what is adsorbed. Each fragment is alone in its cell on a clean face, where a film that grows is crowded and rough. Energies are electronic, with no zero-point energy unless they say so. The slab is Co48Si48, with its lowest 48 atoms held, in a cell of 1.17 nm² by 22.5 Å, with a dipole correction. Its k-mesh is 2×2 shifted for structures and 3×3 for energies, which are extrapolated from a Gaussian smearing of 0.2 eV. Each energy had a search for lower electronic states. rev-vdW-DF2's also tested for a magnet, and the other methods have spin only where it found one. Free molecules and solids were relaxed in rev-vdW-DF2 too, in cells and meshes of their own, and each method has one cutoff for them and the slab. Atoms count as bonded within 1.22 times the sum of their covalent radii plus 0.1 Å, and hollows of different stacking aren't told apart. Wavenumbers are with the slab held still, so by the reduced mass the stretch of a bond to one of its atoms is too low, by up to about half where that atom is much the lighter.", "search": "The learned potential PET-MAD relaxed 56 starts, which were made by docking it at random sites. It then tried 32 changes to the lowest. Another learned potential relaxed 96 more starts. DFT relaxed 3 of the proposed structures.", "known_errors": ["Against 9 binding energies of H, O and small molecules on Ru, Rh and Ir, derived from measurements, the mean absolute error was 0.33 eV (29% of the mean size) in rev-vdW-DF2, 0.49 (43%) in r²SCAN+rVV10, 0.33 (29%) in optB88-vdW and 0.29 (25%) in RPBE. In rev-vdW-DF2, all of them were too strong. RPBE's error is mostly that of NH₃ and two alkanes, which it binds too weakly or not at all. In rev-vdW-DF2, 7 differences between them of over 0.2 eV (0.61 on average) were 25% off, and 100% had the right sign. So rev-vdW-DF2 missed our pass mark (0.2 eV and 25%, with differences under 50% off and 85% right in sign). Trends between faces are barely tested. No measured case had a halogen, a precursor or a large ligand, or was on Mo or a compound.", "A random 75 early fragments were searched again, about three times as hard and from another seed. In rev-vdW-DF2 that found a state over 0.1 eV lower (3% of a mean formation energy) in 6 of them, by at most 0.8 eV. The larger ones among them had had about 50 to 65 starts on PET-MAD, where later ones have 112."], "first_starts_that_became_something_else_on_PET-MAD": {"PF2* + F*": 5}, "adsorption_energy_eV": {"reaction": "PF3(g) → PF3*", "rev-vdW-DF2": -1.85, "r²SCAN+rVV10": -2.22, "optB88-vdW": -1.84, "RPBE": -1.29, "range": "0.93 eV, 52% of their mean size (0.38 eV without RPBE)", "signs": "agree"}, "formation_energy_eV": {"reaction": "3 HF(g) + PH3(g) → PF3* + 3 H2(g)", "rev-vdW-DF2": -3.25, "r²SCAN+rVV10": -3.62, "optB88-vdW": -3.38, "RPBE": -2.31, "range": "1.31 eV, 42% of their mean size (0.37 eV without RPBE)", "signs": "agree"}, "desorption": {"about": "Whole, by detailed balance with an ideal gas, assuming that every collision sticks with no barrier, on 15 sites a nm². It may react sooner. The adsorbate's atoms vibrate harmonically on a rigid slab, with imaginary modes and those under 50 cm⁻¹ raised to that, which understates the entropy of what is loosely bound.", "°C": [200, 300, 400], "rev-vdW-DF2_zero_point_change_on_adsorbing_eV": 0.05, "free_energy_of_adsorption_at_10_Pa_eV": {"rev-vdW-DF2": [-0.57, -0.32, -0.08], "r²SCAN+rVV10": [-0.94, -0.69, -0.45], "optB88-vdW": [-0.57, -0.32, -0.07], "RPBE": [-0.01, 0.24, 0.48]}, "log10_rate_constant_per_s": {"rev-vdW-DF2": [-2.2, 1.0, 3.3], "r²SCAN+rVV10": [-6.1, -2.2, 0.5], "optB88-vdW": [-2.1, 1.1, 3.3], "RPBE": [3.8, 6.0, 7.5], "range": [9.9, 8.2, 7.0], "range_without_RPBE": [4.0, 3.3, 2.8]}}, "in_rev-vdW-DF2": {"bonded": "P to 1 Co", "bonds_to_the_slab_Å": {"P2–Co(s)": [2.06]}, "own_bonds_Å": {"F1–P2": 1.58, "P2–F3": 1.58, "P2–F4": 1.58}, "bader_charge_e": -0.08, "bader_charges_e": {"F1": -0.8, "P2": 2.32, "F3": -0.8, "F4": -0.8}, "work_function_eV": {"clean": 4.79, "with_it": 5.06}, "d_band_centre_of_the_bonded_atoms_when_clean_eV": -1.05, "largest_move_of_a_slab_atom_Å": 0.14, "wavenumbers_cm-1": "32 38 49 197 199 201 350 354 489 806 810 813", "structure_Å": "F1 0.00 0.00 3.02; P2 0.95 0.88 2.11; F3 0.67 2.27 2.81; F4 2.31 0.56 2.86; Co(s) 0.84 0.74 0.06"}, "run_times": ["a search for a fragment's poses with the learned potential PET-MAD (100 atoms): 253 s on 16 vCPUs (AMD EPYC).", "relaxations with a learned potential, and not DFT (100 atoms): 16 s on one shared H100.", "rev-vdW-DF2 relaxation of a slab, 4 runs (96 to 100 atoms): 26 to 151 s each on 16 vCPUs (AMD EPYC, Intel Xeon).", "rev-vdW-DF2 single point on a slab, with a search for lower electronic states, 3 runs (96 to 100 atoms): 20 to 580 s each on 16 vCPUs (AMD EPYC, Intel Xeon).", "r²SCAN+rVV10 single point on a slab, with a search for lower electronic states, 2 runs (96 to 100 atoms): 140 to 255 s each on 16 vCPUs (AMD EPYC, Intel Xeon).", "optB88-vdW single point on a slab, with a search for lower electronic states, 2 runs (96 to 100 atoms): 38 to 43 s each on 16 vCPUs (AMD EPYC).", "RPBE single point on a slab, with a search for lower electronic states, 2 runs (96 to 100 atoms): 33 to 38 s each on 16 vCPUs (AMD EPYC).", "rev-vdW-DF2 force constants of an adsorbate by finite differences in the DFT code (100 atoms): 333 s on 16 vCPUs (AMD EPYC)."]}